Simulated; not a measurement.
{"what": "the Ga 2p and N 1s XPS lines at a defect", "defect": "a dangling bond on Ga, backed by three N", "place": "0.7 Å into the GaN from interface 2, GaN(1-100) under SiO₂", "stack": "SiO₂ on GaN(1-100)", "series": ["XPS lines: the dangling bonds of one stack, in a stack of SiO₂ on GaN(1-100)"], "model": "The clean cell has 269 atoms and is 12.7 × 10.4 Å in the plane. It repeats 13 Å of GaN and 12 Å of amorphous SiO₂, with no vacuum. In the plane the GaN has r²SCAN's lattice constant (a = 3.184 Å). The film is one small, fully bonded network of about 2.2 g/cm³, which stands in for the glass. Each face has seven Ga–O and seven N–Si bonds to the film. The cell is one of 48 networks that were annealed by switching bonds under a model of springs, with four H atoms on chosen sorts of site. The learned potential PET-MAD relaxed the lowest, and r²SCAN chose among eight for a low energy, a clean gap, a small field in the channel and a usual density. The cell was aged until 47 anneals and pushes with PET-MAD proposed nothing that r²SCAN put 0.01 eV lower. r²SCAN then relaxed its atoms and its period. A real interface has many local structures, and this is only one.", "method": "XPS binding energies by ΔSCF in VASP 6.6.1, with plane waves to 420 eV and PAW potentials, in the screened hybrid HSE06, the meta-GGA r²SCAN and the GGA PBEsol, each self-consistent. A binding energy is the total energy with one core electron taken from one atom, less the ground state's, with the atoms held. The valence electrons relax about the hole. The hole is spherical and has no spin, and the other core electrons are frozen, so there are no multiplets, spin–orbit splittings, satellites or widths. The structures were relaxed beforehand in our DFT code's HSE06. The runs have the one k-point (¼, ¼, ¼). The electron leaves the cell, and the hole's periodic images are removed by this study's own solution of Komsa and Pasquarello's model, with the layers' calculated optical permittivities. That leaves a lone hole at its nearest interface, with the thick layer on each side going on for ever, and with any layer of under 8.5 Å between them as it is. No layer has free carriers. The defect has the lowest form that a search found near its site, from starts that were built by rule or proposed by learned potentials. It's named as it was built, and its bonds show what it became. Only a few of the added and near atoms have a hole. Most near ones were picked for a bond to an added atom or for the largest change of their potential in our DFT code, so they aren't typical. Each charge has the spin that a search for lower electronic states found in our DFT code, and keeps it with the hole. Of the charges that stayed at the defect, those given are up to three that HSE06 has lowest as the Fermi level crosses the gap of GaN, with the one at its top, and the neutral one of a bare O vacancy. None under −4 was tried, and those over +4 only for some impurities and added protons. The defect's own images are removed by that model too, with static permittivities, and its cell is lined up with the clean stack at the far atoms. The PAW files are Ga_d, H, N, O and Si_GW. VASP's warning from BRMIX comes once, as a charged cell's run starts from neutral atoms' densities, and is harmless there. Where mixing didn't settle, a run went on by direct minimisation, and any error from FEXCP is that first try's.", "known_errors": "Against measurements, this study's HSE06 values (r²SCAN's at metals) were off on average by 0.32 eV (28.4%) in 55 shifts of atoms at interfaces or defects (with the right sign in 50 of the 51 of 0.3 eV or more), 0.33 eV (12.1%) in 16 shifts between layers (with the right sign in 16 of the 16 of 0.3 eV or more) and 0.42 eV (42% of a typical shift of 1 eV) in 38 lines counted from another element's or from a metal's Fermi level. Our marks are 25% with nine right signs in ten for each of the first two groups, and 0.5 eV for the third. By those, the first misses. Without GeO₂'s values, whose miss led us to change Ge's PAW file, the first group was 0.29 eV (26.6%) off, and the first misses. 49 more measured values have no calculated one. A measured peak's assignment to a bonding is itself often inferred, and some were measured on another shell, as Ga's and Ge's 3d. Of the shifts in the first two groups, Ga's 6 were 0.39 eV (55%) off, too small. As a test of the frozen core, HSE06's shifts between gas molecules were set against all-electron ΔSCF in PySCF: Ga 2p was, on average over 2 shifts, 0.08 eV (5%) too large; N 1s was, on average over 5 shifts, 0.07 eV (2%) off. In r²SCAN, a cell of twice the area moved six shifts in three clean stacks by up to 0.04 eV (4% of a shift of 1 eV), and a 4 × 4 mesh of k-points by up to 0.01. A shift between two layers includes this model's interface dipole. Its error can only be judged from the band offsets, which have the functional's own error too. Over this study's defects the size checks average 0.02, 0.03 and 0.07 eV at charges 0, ±1 and ±2 (about 9, 3 and 6% of the initial-state changes), though far-reaching forms have none. At ±3 and ±4, where few have one, the correction for the defect's images averages 0.4 eV (25%). No higher charge has one, so those are the least sure. ", "notes": ["An unpaired electron splits the lines of the atoms that it lies on, and the values are of the mean."], "conventions": "A shift is positive where the binding energy is higher, and counts from a layer's mean line in the clean stack: Ga 2p and N 1s from that of the GaN. A mean line is that of the layer's regular inner atoms, with their mean initial state and the mean screening of up to three of them. A shift's initial-state part is that of the core's Kohn–Sham level in the ground state, and its final-state part is the rest, which comes from how the hole is screened. Each binding energy is calculated as a difference from the same line in a gas, and put on an absolute scale by the measured N 1s at 405.56 eV in NH₃ (as given in Huang, J. Chem. Theory Comput., 20, 7990, 2024). A shift uses no measured value. The valence edge of GaN is its bulk's, at the layer's middle in the clean stack, in each functional's own bands, and a crystal's includes spin–orbit coupling. Its distance from this cell's last filled level is our DFT code's, with r²SCAN's for PBEsol. A measurement from the Fermi level is higher by that level's height over the edge. An IAO charge is an atom's charge in our DFT code's intrinsic atomic orbitals, in HSE06, without the hole. Atoms keep their numbers in the clean stack. A depth counts from the plane that divides two layers, which an interface's own atoms can lie on either side of. Both interfaces are GaN(1-100) under SiO₂. Added atoms follow the last. A change is an atom's binding energy with the defect, less its own in the clean stack. Places in Å count from the defect's centre, with z across the layers. A size check is what a cell of twice the area, relaxed again, would add to a line's initial-state part, going by the potential at that atom in our DFT code's HSE06. The values don't include it.", "mean_lines_of_the_clean_stack": [{"line": "Ga 2p", "layer": "GaN", "inner_atoms": 48, "of_which_a_hole_counts_in_the_mean": 1, "shift_eV": "the zero", "Ga 2p binding energy from the valence edge of GaN, less that of gaseous GaCl₃ from the vacuum, eV": {"HSE06": -11.11, "r²SCAN": -10.53, "PBEsol": -10.19}, "standard_deviation_of_their_initial_state_shifts_in_PBEsol_eV": 0.05, "slope_of_the_layer's_initial_state_shifts_along_z_in_PBEsol_eV_per_nm": 0.0, "part of the line that is screening by the other layers, in the continuum model, eV": 0.05}, {"line": "N 1s", "layer": "GaN", "inner_atoms": 48, "of_which_a_hole_counts_in_the_mean": 1, "shift_eV": "the zero", "N 1s binding energy from the valence edge of GaN, eV": {"HSE06": 395.31, "r²SCAN": 395.77, "PBEsol": 396.25}, "standard_deviation_of_their_initial_state_shifts_in_PBEsol_eV": 0.05, "slope_of_the_layer's_initial_state_shifts_along_z_in_PBEsol_eV_per_nm": 0.0, "part of the line that is screening by the other layers, in the continuum model, eV": 0.05}], "the_same_atoms_in_the_clean_stack": [{"atom": "Ga10", "place": "0.7 Å into the GaN from interface 2", "bonds_angstrom": {"H163": 1.527, "N28": 1.972, "N12": 1.981, "N32": 1.984}, "iao_charge": 0.64, "Ga 2p shift, eV": {"HSE06": -0.3, "r²SCAN": -0.26, "PBEsol": -0.26}, "parts_of_PBEsol's_shift_eV": {"initial_state": -0.34, "final_state": 0.08}}, {"atom": "N12", "place": "0.9 Å into the GaN from interface 2", "bonds_angstrom": {"Si197": 1.766, "Ga22": 1.921, "Ga29": 1.934, "Ga10": 1.981}, "iao_charge": -0.94, "N 1s shift, eV": {"HSE06": -0.01, "r²SCAN": 0.0, "PBEsol": -0.03}, "parts_of_PBEsol's_shift_eV": {"initial_state": -0.46, "final_state": 0.43}}], "with_the_defect": [{"charge": "+1", "net_spin_moment_mu_B": 0, "Fermi levels at which our DFT code's HSE06 has it lowest of the charges that stayed at the defect, in eV over the valence edge of GaN where that layer comes nearest, in a gap of 3.21 eV": [0.0, 2.9], "place": "1.0 Å into the GaN from interface 2", "atoms_with_a_hole": [{"atom": "Ga10", "which": "0.0 Å from the defect's centre", "place": "1.0 Å into the GaN from interface 2", "bonds_angstrom": {"N28": 1.868, "N32": 1.876, "N12": 1.886}, "bond_angles_degrees": [113, 117, 119], "iao_charge": 0.97, "Ga 2p shift, eV": {"HSE06": 1.79, "r²SCAN": 1.66, "PBEsol": 1.53}, "parts_of_PBEsol's_shift_eV": {"initial_state": 1.55, "final_state": -0.02}, "change_eV": {"HSE06": 2.09, "r²SCAN": 1.91, "PBEsol": 1.79}, "parts_of_PBEsol's_change_eV": {"initial_state": 1.89, "final_state": -0.1}, "size_check_eV": -0.03}, {"atom": "N12", "which": "1.9 Å from the defect's centre", "place": "0.9 Å into the GaN from interface 2", "bonds_angstrom": {"Si197": 1.782, "Ga10": 1.886, "Ga22": 1.97, "Ga29": 1.989}, "iao_charge": -0.93, "N 1s shift, eV": {"HSE06": 1.11, "r²SCAN": 1.07, "PBEsol": 0.99}, "parts_of_PBEsol's_shift_eV": {"initial_state": 0.67, "final_state": 0.32}, "change_eV": {"HSE06": 1.12, "r²SCAN": 1.08, "PBEsol": 1.02}, "parts_of_PBEsol's_change_eV": {"initial_state": 1.13, "final_state": -0.11}, "size_check_eV": -0.03}], "near_atoms_angstrom": {"Ga10": [0.0, 0.0, 0.0], "N28": [-1.6, -0.71, 0.66], "N32": [1.62, -0.77, 0.55], "N12": [-0.04, 1.88, -0.18], "Ga46": [1.65, -0.09, 2.47], "Ga45": [-1.59, -0.06, 2.54], "Ga29": [1.64, 2.53, 0.67], "Si197": [-0.13, 2.54, -1.83], "Ga22": [-1.6, 2.59, 0.79], "O202": [-1.29, -1.97, -2.1], "Ga26": [-1.56, -2.67, 0.62], "Ga9": [-3.21, 0.01, -0.23], "Ga31": [1.62, -2.74, 0.5], "Ga15": [3.24, -0.12, -0.4], "O256": [1.21, 1.97, -2.49], "N60": [0.04, -0.7, 3.37], "O204": [1.29, -2.23, -2.31]}, "PBEsol's initial-state changes of the near atoms' lines, with no hole, eV": {"Ga10 2p": 1.89, "N28 1s": 0.91, "N32 1s": 1.01, "N12 1s": 1.13, "Ga46 2p": 0.67, "Ga45 2p": 0.62, "Ga29 2p": 0.62, "Si197 2p": 0.69, "Ga22 2p": 0.62, "O202 1s": 0.76, "Ga26 2p": 0.51, "Ga9 2p": 0.55, "Ga31 2p": 0.5, "Ga15 2p": 0.55, "O256 1s": 0.68, "N60 1s": 0.51, "O204 1s": 0.63}}, {"charge": "0", "net_spin_moment_mu_B": 1, "hirshfeld_spins_in_dft's_HSE06": {"Ga10": 0.52}, "Fermi levels at which our DFT code's HSE06 has it lowest of the charges that stayed at the defect, in eV over the valence edge of GaN where that layer comes nearest, in a gap of 3.21 eV": [2.91, 3.21], "place": "0.7 Å into the GaN from interface 2", "atoms_with_a_hole": [{"atom": "Ga10", "which": "0.0 Å from the defect's centre", "place": "0.7 Å into the GaN from interface 2", "bonds_angstrom": {"N28": 1.997, "N12": 2.004, "N32": 2.009}, "bond_angles_degrees": [104, 107, 107], "iao_charge": 0.59, "Ga 2p shift, eV": {"HSE06": -0.2, "r²SCAN": -0.2, "PBEsol": -0.2}, "parts_of_PBEsol's_shift_eV": {"initial_state": -0.14, "final_state": -0.06}, "change_eV": {"HSE06": 0.11, "r²SCAN": 0.05, "PBEsol": 0.06}, "parts_of_PBEsol's_change_eV": {"initial_state": 0.19, "final_state": -0.13}, "size_check_eV": 0.0}, {"atom": "N12", "which": "2.0 Å from the defect's centre", "place": "0.9 Å into the GaN from interface 2", "bonds_angstrom": {"Si197": 1.764, "Ga22": 1.926, "Ga29": 1.94, "Ga10": 2.004}, "iao_charge": -0.93, "N 1s shift, eV": {"HSE06": -0.06, "r²SCAN": -0.05, "PBEsol": -0.06}, "parts_of_PBEsol's_shift_eV": {"initial_state": -0.33, "final_state": 0.27}, "change_eV": {"HSE06": -0.05, "r²SCAN": -0.05, "PBEsol": -0.03}, "parts_of_PBEsol's_change_eV": {"initial_state": 0.14, "final_state": -0.17}, "size_check_eV": 0.0}], "near_atoms_angstrom": {"Ga10": [0.0, 0.0, 0.0], "N28": [-1.59, -0.62, 1.04], "N12": [-0.04, 1.99, 0.22], "N32": [1.63, -0.68, 0.97], "O202": [-1.34, -1.99, -1.79], "Si197": [-0.13, 2.64, -1.41], "Ga26": [-1.56, -2.56, 0.99], "Ga9": [-3.19, 0.08, 0.15], "Ga31": [1.61, -2.62, 0.88], "Ga15": [3.21, -0.05, -0.01], "Ga29": [1.61, 2.59, 1.05], "O256": [1.21, 2.12, -2.12], "Ga46": [1.62, -0.01, 2.8], "O204": [1.28, -2.22, -1.98], "Ga45": [-1.58, 0.02, 2.86], "Ga22": [-1.58, 2.65, 1.16], "N8": [-0.02, -3.37, 0.03]}, "PBEsol's initial-state changes of the near atoms' lines, with no hole, eV": {"Ga10 2p": 0.19, "N28 1s": -0.01, "N12 1s": 0.14, "N32 1s": 0.04, "O202 1s": 0.18, "Si197 2p": 0.05, "Ga26 2p": 0.0, "Ga9 2p": 0.01, "Ga31 2p": 0.0, "Ga15 2p": 0.01, "Ga29 2p": 0.04, "O256 1s": 0.1, "Ga46 2p": 0.02, "O204 1s": 0.11, "Ga45 2p": 0.0, "Ga22 2p": 0.04, "N8 1s": 0.02}}], "agreement_of_the_functionals_on_the_changes": {"margin": 0.1, "all methods": {"on_each_atom's_sign": {"agree": 2, "disagree": 0, "too_close_to_tell": 2}, "on_each_pair's_order": {"agree": 5, "disagree": 0, "too_close_to_tell": 1}}, "r²SCAN against HSE06": {"on_each_atom's_sign": {"agree": 2, "disagree": 0, "too_close_to_tell": 2}, "on_each_pair's_order": {"agree": 5, "disagree": 0, "too_close_to_tell": 1}, "mean_difference": -0.07, "mean_absolute_difference_as_percent_of_the_mean_size": 8.3, "mean_absolute_difference_in_changes_between_atoms_as_percent_of_their_mean_size": 7.5}, "PBEsol against HSE06": {"on_each_atom's_sign": {"agree": 2, "disagree": 0, "too_close_to_tell": 2}, "on_each_pair's_order": {"agree": 5, "disagree": 0, "too_close_to_tell": 1}, "mean_difference": -0.107, "mean_absolute_difference_as_percent_of_the_mean_size": 13.9, "mean_absolute_difference_in_changes_between_atoms_as_percent_of_their_mean_size": 13.6}}, "median minutes for one hole on 32 CPUs, with each functional starting from the last one's orbitals": {"PBEsol": 8.5, "r²SCAN": 8.8, "HSE06": 68.6}, "run_times": ["single points of the ground state in VASP, in PBEsol, then r²SCAN, then HSE06, 3 runs (268 to 269 atoms): 4,756 to 8,084 s each on 32 vCPUs (AMD EPYC, Intel Xeon).", "single points with a core hole in VASP, in PBEsol, then r²SCAN, then HSE06, 8 runs (268 to 269 atoms): 2,738 to 8,303 s each on 32 vCPUs (AMD EPYC).", "single points with a core hole in VASP, in PBEsol, then r²SCAN, 2 runs (268 atoms): 1,108 to 1,613 s each on 32 vCPUs (AMD EPYC)."]}